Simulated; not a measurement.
{"formula": "Sr2Cu2Ag", "space_group": "Immm", "property": "Bader charges", "method": {"name": "r²SCAN, with Bader's analysis of the density", "program": "our DFT code", "known_error": "In our tests on over 100 crystals, our DFT code's and VASP's mean charges of an element differed by 0.01 e in the median, and by about 0.3 e at most, in perchlorates, where our DFT code's match a calculation with all the electrons."}, "notes": ["A Bader charge is not an oxidation state: in a salt it's usually smaller, and in an alloy it also counts how the atoms share the space.", "Our own script averages the atoms' charges, and gives any maximum of the density on a bond between two like atoms of a non-metal or metalloid to those atoms.", "Electrons between the atoms, as in an electride, count as an atom's unless the density has a maximum there."], "values": {"mean_charges_e": {"Sr": 1.25, "Cu": -0.78, "Ag": -0.94}, "mean_basin_volumes_Å3": {"Sr": 21.1, "Cu": 24.1, "Ag": 30.3}}, "structure": {"cell": {"a": 4.532, "b": 5.71, "c": 9.311}, "sites": [["Sr", "4i", 0, 0, 0.2997], ["Cu", "4g", 0, 0.2731, 0], ["Ag", "2b", 0, 0.5, 0.5]], "relaxed_in": "r²SCAN", "starting_structure": "a calculated one from the Open Quantum Materials Database"}, "ground_state": {"method": "r²SCAN", "program": "our DFT code", "energy_above_hull_meV_per_atom": 87, "magnetic_order": "none"}, "run_times": {"this_property": ["Our DFT code, r²SCAN single point with Bader charges (5 atoms, 756 k-points): 18 s on 16 vCPUs (AMD EPYC)."]}}